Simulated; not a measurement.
{"formula": "C4H4MnN8O2", "space_group": "P2_1/c", "property": "altermagnetism and spin splitting", "method": {"name": "r²SCAN+rVV10", "program": "dft", "known_error": "Its classing of a given order agreed with a second analysis for all 137 antiferromagnets in our tests, so it is as sure as the calculated order and structure."}, "notes": ["The remaining notes are on the crystal's structure and ground state.", "r²SCAN makes azides too stable beside N₂. So an azide can seem stable though the real one would release energy by giving off N₂.", "Without a U, the gap in r²SCAN+rVV10 of a compound with moments on an open d shell can be several times too narrow.", "r²SCAN+rVV10 can choose the wrong magnetic order, or give one to a crystal that really has none."], "values": {"is_altermagnet": false, "largest_spin_moment_within_a_sphere_μB": 3.99, "best_other_order_less_best_altermagnet_meV_per_magnetic_atom": -16}, "structure": {"cell": {"a": 6.268, "b": 9.947, "c": 6.425, "beta": 99.32}, "sites": [["Mn", "2a", 0, 0, 0], ["C", "4e", 0.372, 0.1101, 0.495], ["C", "4e", 0.4761, 0.0618, 0.6832], ["O", "4e", 0.2935, 0.0936, 0.1333], ["N", "4e", 0.0165, 0.6409, 0.7519], ["N", "4e", 0.097, 0.7463, 0.7926], ["N", "4e", 0.1748, 0.6482, 0.3376], ["N", "4e", 0.3961, 0.0484, 0.3125], ["H", "4e", 0.2685, 0.1973, 0.4837], ["H", "4e", 0.4606, 0.1047, 0.8346]], "relaxed_in": "r²SCAN+rVV10", "starting_structure": "a measured one from the Crystallography Open Database"}, "ground_state": {"method": "r²SCAN+rVV10", "program": "dft", "energy_above_hull_meV_per_atom": 520, "magnetic_order": "antiferromagnetic"}, "notes_on_the_results": {"notes": ["In the calculated order, spins are opposed in all of the Mn–Mn pairs at 5.92 Å and in all at 6.27 Å. The real crystal's pattern can be another.", "It isn't an altermagnet, since a translation takes one spin's atoms to the other's, which makes the two spins' bands the same at every k-point. Of the orders that were searched, the best altermagnet lies 16 meV per Mn higher. That compares the best order of each sort on the structure and k-points of the search's rougher runs, and so leaves out what each gains by relaxing."]}}